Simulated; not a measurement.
{"formula": "C13H8Cl2N6O2", "space_group": "P-1", "property": "relaxed structure and formation energy", "method": {"name": "r²SCAN+rVV10", "program": "dft", "known_error": "On molecular and organic crystals with hydrogen in our tests, none with a Hubbard U, it put 14 formation energies 0.1 eV per atom below their measured enthalpies, and made volumes 5% too small, on average. Its competing phases and elements may have used any of our builds. Put on one zero, their energies agreed within 0.13 meV per atom in nine of ten, but about one magnetic run in fifty ended in another state."}, "notes": ["DFT took every step of the relaxation. No distortion of lower symmetry was looked for, except any that an order of spins or orbitals brings, so the crystal may be unstable against one.", "The hull is built from a list of measured and predicted phases of these elements, in the same method. Most of those were relaxed by a learned potential and then loosely by DFT, which in a few left the potential's cell as it was.", "The formation energy leaves out zero-point energy, which matters with so much hydrogen, and in our tests those of compounds rich in N–H bonds lay 0.06 to 0.19 eV per atom below their measured enthalpies.", "The cohesive energy is relative to free atoms, and not to free molecules.", "An organic compound can lie far above the hull and still keep, since its bonds change only over high barriers.", "The groups are judged by their atoms' distances, and leave out bonds to metals.", "A label such as C1 counts that element's sites, in the structure's order.", "The formation energy is relative to graphite, H₂ molecules, O₂ molecules, N₂ molecules and Cl₂ molecules.", "Our list of phases has no other structure of this formula, so none was compared."], "caution": "Some of these results are doubtful; see the notes after them.", "values": {"formation_energy_eV_per_atom": 0.017, "energy_above_hull_meV_per_atom": 430, "cohesive_energy_eV_per_atom": 5.02, "band_gap_eV": 1.92, "gap_is_direct": false, "least_direct_gap_eV": 1.95, "density_g_per_cm3": 1.72, "volume_Å3_per_atom": 10.95, "magnetic_order": "none", "covalent_groups_of_non_metals_per_formula_unit": {"C13H8Cl2N6O2": 1}, "dimensions_of_bonding": 0, "is_polar": false, "nearest_neighbours_Å": {"H–N": 1.02, "C–H": 1.08, "O–N": 1.22, "N–N": 1.28, "C–N": 1.33, "C–C": 1.37, "C–Cl": 1.73}, "neighbours": {"C1, C4, C7, C9, C10, C11 and C12": "1 H at 1.08 Å and 2 C at 1.37 to 1.41 Å (C–C–C 119 to 122°)", "C2 and C5": "2 C at 1.37 to 1.40 Å (121 to 122° apart) and 1 Cl at 1.73 Å", "C3, C6 and C8": "1 N at 1.37 to 1.44 Å and 2 C at 1.39 to 1.42 Å", "C13": "3 N (1 at 1.33 and 2 at 1.36 Å)", "H1": "1 N at 1.02 Å, facing 1 O at 1.75 Å (N–H···O 136°)", "H2, H3, H4, H5, H6, H7 and H8": "1 C at 1.08 Å", "O1 and O2": "1 N at 1.22 to 1.24 Å", "N1": "1 H at 1.02 Å and 2 C at 1.36 and 1.37 Å (C–N–C 128°)", "N2": "2 O at 1.22 and 1.24 Å (122° apart) and 1 C at 1.44 Å", "N3": "2 C at 1.36 and 1.42 Å and 1 N at 1.36 Å", "N4 and N6": "2 N at 1.28 to 1.36 Å (107 to 112° apart)", "N5": "1 C at 1.33 Å and 1 N at 1.35 Å (C–N–N 106°)", "Cl1 and Cl2": "1 C at 1.73 Å"}, "lowest_mixture_of_other_formulas": [{"formula": "NH4Cl", "space_group": "P-43m", "share_of_atoms": 0.387, "formation_energy_eV_per_atom": -0.706, "structure_is_from": "the Materials Project"}, {"formula": "C", "share_of_atoms": 0.387}, {"formula": "N2", "space_group": "P4_2/mnm", "share_of_atoms": 0.129, "formation_energy_eV_per_atom": -0.047, "structure_is_from": "the Materials Project"}, {"formula": "CO2", "space_group": "Pa-3", "share_of_atoms": 0.097, "formation_energy_eV_per_atom": -1.384, "structure_is_from": "the Materials Project"}], "energy_above_that_mixture_meV_per_atom": 430}, "structure": {"cell": {"a": 6.268, "b": 7.369, "c": 14.882, "alpha": 95.07, "beta": 97.23, "gamma": 90.49}, "sites": [["C", "2i", 0.0477, 0.1407, 0.4122], ["C", "2i", 0.0233, 0.2525, 0.9462], ["C", "2i", 0.0791, 0.7572, 0.8757], ["C", "2i", 0.096, 0.6608, 0.4386], ["C", "2i", 0.1175, 0.2881, 0.5634], ["C", "2i", 0.1159, 0.3238, 0.1066], ["C", "2i", 0.1734, 0.8219, 0.039], ["C", "2i", 0.164, 0.8032, 0.5911], ["C", "2i", 0.1897, 0.1875, 0.4902], ["C", "2i", 0.1665, 0.3262, 0.018], ["C", "2i", 0.2225, 0.8267, 0.9514], ["C", "2i", 0.237, 0.7054, 0.5171], ["C", "2i", 0.2962, 0.8438, 0.7593], ["H", "2i", 0.0041, 0.71, 0.7403], ["H", "2i", 0.1016, 0.0584, 0.3556], ["H", "2i", 0.1509, 0.5851, 0.3804], ["H", "2i", 0.2869, 0.8771, 0.096], ["H", "2i", 0.317, 0.3883, 0.0073], ["H", "2i", 0.3537, 0.1418, 0.4942], ["H", "2i", 0.3736, 0.8861, 0.9396], ["H", "2i", 0.4023, 0.6621, 0.5218], ["O", "2i", 0.2418, 0.4045, 0.258], ["O", "2i", 0.4256, 0.4927, 0.1559], ["N", "2i", 0.1234, 0.7657, 0.788], ["N", "2i", 0.2703, 0.4122, 0.1772], ["N", "2i", 0.3113, 0.8543, 0.6697], ["N", "2i", 0.4037, 0.0295, 0.255], ["N", "2i", 0.4742, 0.9166, 0.8069], ["N", "2i", 0.504, 0.9349, 0.6635], ["Cl", "2i", 0.0876, 0.2572, 0.8368], ["Cl", "2i", 0.2999, 0.3551, 0.6581]], "relaxed_in": "r²SCAN+rVV10", "before_relaxation": {"source": "a measured one from the Crystallography Open Database", "space_group": "P-1", "cell": {"a": 6.449, "b": 7.673, "c": 15.147, "alpha": 101.51, "beta": 94.52, "gamma": 90.8}, "sites": [["C", "2i", 0.0391, 0.125, 0.3905], ["C", "2i", 0.0484, 0.2603, 0.9423], ["C", "2i", 0.0604, 0.7516, 0.8839], ["C", "2i", 0.0959, 0.671, 0.454], ["C", "2i", 0.1057, 0.2736, 0.5444], ["C", "2i", 0.1266, 0.33, 0.1018], ["C", "2i", 0.1397, 0.8157, 0.0463], ["C", "2i", 0.1607, 0.8145, 0.6087], ["C", "2i", 0.1737, 0.1708, 0.4678], ["C", "2i", 0.1819, 0.3336, 0.0155], ["C", "2i", 0.1939, 0.8224, 0.961], ["C", "2i", 0.2305, 0.7137, 0.5309], ["C", "2i", 0.2844, 0.8404, 0.7745], ["H", "2i", 0.012, 0.718, 0.7573], ["H", "2i", 0.0833, 0.0541, 0.3385], ["H", "2i", 0.1414, 0.6048, 0.4011], ["H", "2i", 0.2305, 0.8627, 0.0964], ["H", "2i", 0.3085, 0.3853, 0.0074], ["H", "2i", 0.3097, 0.1321, 0.4679], ["H", "2i", 0.3211, 0.8747, 0.9542], ["H", "2i", 0.3666, 0.6753, 0.5306], ["O", "2i", 0.2405, 0.4127, 0.2551], ["O", "2i", 0.4248, 0.4996, 0.1586], ["N", "2i", 0.1113, 0.762, 0.7975], ["N", "2i", 0.2726, 0.4197, 0.1763], ["N", "2i", 0.301, 0.8597, 0.6885], ["N", "2i", 0.4211, 0.0365, 0.2332], ["N", "2i", 0.4545, 0.9042, 0.8248], ["N", "2i", 0.4919, 0.9392, 0.6856], ["Cl", "2i", 0.1155, 0.2673, 0.834], ["Cl", "2i", 0.2795, 0.3372, 0.6391]]}}, "measured": ["Measured at an unlisted temperature: a = 6.449 Å, b = 7.673 Å, c = 15.147 Å, α = 101.51°, β = 94.52° and γ = 90.80° (Sadhu et al., The Journal of organic chemistry, 2014; COD 4029896). The relaxed volume is 7.2% smaller. In the measured cell, the relaxed fractional coordinates put the farthest atom 0.46 Å from its measured place."], "notes_on_the_results": {"notes": ["Its volume ends 7% smaller than in the measured structure from which it began. The calculation leaves out thermal and zero-point expansion.", "The strongest bonds, judged by their lengths, form separate C₁₃H₈O₂N₆Cl₂ groups, and the shortest contact between those is H–H at 2.14 Å. Between atoms other than H it is N–N at 2.93 Å.", "Started from a learned potential's guess instead, DFT ends with 62 of the 62 atoms over 0.15 Å from the places that are given, by up to 0.55 Å for N, in a cell that is strained by up to 10%. That is 5 meV lower for all 62 atoms together, though on another k-mesh.", "No moments survive from a start with parallel spins.", "The band gap is indirect, from the zone-boundary point k = (0.5, −0.5, 0) to the zone-boundary point k = (0, 0, 0.5). The least direct gap lies at Γ. Here k is in the reciprocal axes of the conventional cell.", "In our tests on crystals of molecules, so narrow a gap in r²SCAN+rVV10 was typically 25 to 40% narrower than HSE06's, which may itself be too narrow."]}, "run_times": {"relaxation_and_ground_state": ["The learned potential PET-MAD, first guess at the structure, which DFT may not use (62 atoms): 38 s on 4 vCPUs (Intel Xeon).", "r²SCAN+rVV10 single point, 2 runs (62 atoms, spin-polarised): 29 s (18 k-points) and 37 s (12 k-points) on 16 vCPUs (Intel Xeon).", "r²SCAN+rVV10 relaxation, 7 runs (62 atoms): from 17 s (60 k-points, 2 steps) to 86 s (12 k-points, 22 steps) on 16 vCPUs, summing to 4.1 min.", "r²SCAN+rVV10 single point with band energies, 2 runs (62 atoms, 18 k-points): 45 s (bands at 58 k-points) and 48 s (bands at 71 k-points) on 16 vCPUs (Intel Xeon).", "Together these used 1.8 vCPU-hours."]}}